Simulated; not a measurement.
{"formula": "Ca3MgAg", "space_group": "P2_1/m", "property": "electric field gradients and quadrupole couplings", "method": {"name": "r²SCAN", "program": "dft", "known_error": "In our tests on 74 crystals, 83 quadrupole couplings of various elements lay typically 10% from the measured ones, and within 25% four times in five, though small ones can be far off."}, "notes": ["The gradients are for atoms at rest. Vzz is the tensor's principal value of largest size. A coupling is the size of eQVzz/h, for the isotope's tabulated quadrupole moment Q (Stone, IAEA, INDC(NDS)-0833, 2021). A site's number counts its element's sites in the structure's order."], "caution": "Some of these results are doubtful; see the notes after them.", "values": {"sites": {"Ca1": {"Vzz_1e21_V_per_m2": 1.19, "asymmetry": 0.46, "isotope": "43Ca", "quadrupole_coupling_size_MHz": 1.18, "highest_NQR_line_MHz": 0.247}, "Ca2": {"Vzz_1e21_V_per_m2": -1.14, "asymmetry": 0.84, "isotope": "43Ca", "quadrupole_coupling_size_MHz": 1.13, "highest_NQR_line_MHz": 0.223}, "Ca3": {"Vzz_1e21_V_per_m2": -1.42, "asymmetry": 0.48, "isotope": "43Ca", "quadrupole_coupling_size_MHz": 1.4, "highest_NQR_line_MHz": 0.293}, "Mg": {"Vzz_1e21_V_per_m2": -0.32, "asymmetry": 0.64, "Vzz_axis": "towards a neighbouring Ca", "isotope": "25Mg", "quadrupole_coupling_size_MHz": 1.55, "highest_NQR_line_MHz": 0.434}, "Ag": {"Vzz_1e21_V_per_m2": -6.08, "asymmetry": 0.16}}}, "structure": {"cell": {"a": 8.006, "b": 4.906, "c": 8.918, "beta": 111.48}, "sites": [["Ca", "2e", 0.0535, 0.25, 0.2357], ["Ca", "2e", 0.3163, 0.25, 0.9312], ["Ca", "2e", 0.6454, 0.25, 0.4016], ["Mg", "2e", 0.6831, 0.25, 0.8118], ["Ag", "2e", 0.0591, 0.25, 0.5855]], "relaxed_in": "r²SCAN", "starting_structure": "a calculated one from the Alexandria database"}, "ground_state": {"method": "r²SCAN", "program": "dft", "energy_above_hull_meV_per_atom": 69, "magnetic_order": "none"}, "notes_on_the_results": {"notes": ["At Ca1, Ca2, Ca3 and Ag, a coarser mesh of k-points may change the gradient by up to a quarter, or by 0.04 × 10²¹ V/m² where it is small.", "Where the asymmetry is near 1, Vzz's sign and axis say little."]}, "run_times": {"this_property": ["r²SCAN single point with electric field gradients, 2 runs (10 atoms): 18 s (588 k-points) and 36 s (1,260 k-points) on 16 vCPUs (AMD EPYC)."]}}